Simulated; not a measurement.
{"formula": "Li2YbNb2O7", "space_group": "Imm2", "property": "band gap", "method": {"name": "HSE06, without phonons or spin–orbit coupling", "program": "dft", "known_error": "In our tests on two compounds of divalent ytterbium, HSE06's gap without spin–orbit coupling was 0.3 and 0.85 eV narrower than the measured one."}, "notes": ["HSE06 with spin–orbit coupling isn't set up here for magnets.", "Spin–orbit coupling, which is left out, may change this gap.", "Coordinates of k are in the reciprocal axes of the conventional cell.", "The remaining notes are on the crystal's structure and ground state.", "r²SCAN binds trivalent Yb too weakly, by about 0.6 eV for each Yb atom beyond its usual error, and divalent YbCl₂ by 0.4, in our tests against measurement. It also puts Yb's filled 4f levels too high, which narrows the gap of a compound of divalent Yb or closes it.", "Without a U, r²SCAN can turn an insulating oxide or halide with moments into a metal.", "r²SCAN can give a metal moments that are too large, or that the real one lacks, and can choose the wrong order."], "caution": "Some of these results are doubtful; see the notes after them.", "structure": {"cell": {"a": 3.925, "b": 18.039, "c": 3.965}, "sites": [["Li", "4d", 0, 0.2534, 0], ["Yb", "2a", 0, 0, 0.4178], ["Nb", "4d", 0, 0.386, 0.4804], ["O", "2b", 0, 0.5, 0.5401], ["O", "4d", 0, 0.098, -0.0077], ["O", "4d", 0, 0.2822, 0.5043], ["O", "4d", 0, 0.398, -0.0027]], "relaxed_in": "r²SCAN", "starting_structure": "a calculated one from the Alexandria database"}, "values": {"band_gap_eV": 0.4, "gap_type": "indirect", "valence_top_at": "zone-boundary point k = (0.5, 0, 0.5)", "conduction_bottom_at": "zone-boundary point k = (0, 1, 0)", "least_direct_gap_eV": 0.5, "least_direct_gap_at": "zone-boundary point k = (0, 1, 0)", "band_gap_with_spin_orbit_eV": null}, "ground_state": {"method": "r²SCAN", "program": "dft", "energy_above_hull_meV_per_atom": 52, "band_gap_eV": 0.0, "band_gap_with_spin_orbit_eV": 0.0, "magnetic_order": "ferromagnetic", "kind_of_order_is_decided_in_this_method": false}, "notes_on_the_results": {"notes": ["HSE06 loses the moments that r²SCAN has, so its result is for a state without any.", "The remaining notes are on the crystal's structure and ground state.", "The magnetic order is undecided, since the lowest states are too close to rank with confidence.", "Spin–orbit coupling takes the ground state's density of states at the Fermi level from 0.45 to 0.64 per eV per atom. So large a change may come from a sharp peak, and is then unreliable.", "Spin–orbit coupling takes the ground state's largest spin moment from 0.30 to 0.19 μB."]}, "run_times": {"this_property": ["HSE06 single point with band energies, 2 runs (12 atoms, 147 k-points, spin-polarised): 6.0 min (bands at 4 k-points) and 6.3 min (bands at 12 k-points) on 16 vCPUs.", "PBEsol+U single point (12 atoms, 25 k-points, spin-polarised): 26 s on 4 vCPUs (Intel Xeon).", "HSE06 single point (12 atoms, 147 k-points, spin-polarised): 4.2 min on 16 vCPUs (Intel Xeon).", "Together these used 4.4 vCPU-hours."]}}